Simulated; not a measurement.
{"formula": "ZrTi3N4", "space_group": "Cmmm", "property": "electric field gradients and quadrupole couplings", "method": {"name": "r²SCAN", "program": "dft", "known_error": "In our tests on 74 crystals, 83 quadrupole couplings of various elements lay typically 10% from the measured ones, and within 25% four times in five, though small ones can be far off."}, "notes": ["The gradients are for atoms at rest. Vzz is the tensor's principal value of largest size. A coupling is the size of eQVzz/h, for the isotope's tabulated quadrupole moment Q (Stone, IAEA, INDC(NDS)-0833, 2021). A site's number counts its element's sites in the structure's order."], "caution": "Some of these results are doubtful; see the notes after them.", "values": {"sites": {"Zr": {"Vzz_1e21_V_per_m2": 0.83, "asymmetry": 0.44, "isotope": "91Zr", "quadrupole_coupling_size_MHz": 3.55, "highest_NQR_line_MHz": 1.03}, "Ti1": {"Vzz_1e21_V_per_m2": -0.15, "asymmetry": 0.02, "isotope": "49Ti", "quadrupole_coupling_size_MHz": 0.911, "highest_NQR_line_MHz": 0.195}, "Ti2": {"Vzz_1e21_V_per_m2": -0.25, "asymmetry": 0.45, "isotope": "49Ti", "quadrupole_coupling_size_MHz": 1.51, "highest_NQR_line_MHz": 0.316}, "N1": {"Vzz_1e21_V_per_m2": 0.9, "asymmetry": 0.07, "Vzz_axis": "along b (towards a neighbouring Ti)", "isotope": "14N", "quadrupole_coupling_size_MHz": 0.444, "highest_NQR_line_MHz": 0.341}, "N2": {"Vzz_1e21_V_per_m2": -0.93, "asymmetry": 0.03, "Vzz_axis": "along b (along its bonds to Ti and Zr)", "isotope": "14N", "quadrupole_coupling_size_MHz": 0.462, "highest_NQR_line_MHz": 0.349}}}, "structure": {"cell": {"a": 6.127, "b": 8.66, "c": 3.066}, "sites": [["Zr", "2a", 0, 0, 0], ["Ti", "2b", 0.5, 0, 0], ["Ti", "4f", 0.25, 0.25, 0.5], ["N", "4h", 0.2618, 0, 0.5], ["N", "4i", 0, 0.2559, 0]], "relaxed_in": "r²SCAN", "starting_structure": "a calculated one from the Alexandria database"}, "ground_state": {"method": "r²SCAN", "program": "dft", "energy_above_hull_meV_per_atom": 53, "magnetic_order": "none"}, "notes_on_the_results": {"notes": ["By Löwdin's projections, N1's p orbital along the axis of Vzz holds 1.42 electrons, and the two across it 1.44 each on average; N2's p orbital along the axis of Vzz holds 1.45 electrons, and the two across it 1.43 each on average. These counts move charge from anions to cations, so they compare only between sites with like neighbours, and to about 0.03 electron. In our tests an imbalance of under 0.2 electron followed the gradient poorly.", "At Zr, Ti1 and Ti2, a coarser mesh of k-points may change the gradient by up to a quarter, or by 0.04 × 10²¹ V/m² where it is small."]}, "run_times": {"this_property": ["r²SCAN single point with electric field gradients, 2 runs (8 atoms): 6 s (2,448 k-points) and 15 s (4,800 k-points) on 16 vCPUs.", "r²SCAN single point (8 atoms, 1,024 k-points): 10 s on 4 vCPUs (AMD EPYC).", "Together these used 6.3 vCPU-minutes."]}}